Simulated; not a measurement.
{"series": "Interstitial B at the dislocations of Au", "what_changes": "the dislocation", "about": "These values are gathered from the members' own records, and the series may have further members that aren't given here. A pair of members is compared in the methods that have both. The methods disagree on it if two put it in opposite orders, each by more than any stated margin, and it's otherwise too close to tell if one is within that margin. Signs are counted likewise. A percentage is null where the mean size is within the margin. Agreement between methods doesn't show that they're right.", "quantities": [{"quantity": "the binding energy at the best place found, in eV (positive for attraction)", "methods_and_checks": ["Plane-wave PAW DFT, on periodic arrays of dislocations 1 to 4 nm apart. PBEsol relaxed the structures, or RPBE those of Fe, Co and Ni, and the other methods are single points. This kind of calculation narrowly missed its check against measurements. r²SCAN gave 9 of 13 bindings within a factor of 1.5 (median error 18%), while H in Al, N in Fe, O in Ta and Ag in Al were 36 to 70% too weak. Differences between like cases had 13 of 16 signs right, but a median error of 53%, where 50% was allowed. That covers only the hosts Al, Fe, Ni, Cu, Ag, Ta and W."], "members": [{"member": "1/2⟨110⟩ 60° dislocation", "note": "Its record lists doubts."}, {"member": "1/2⟨110⟩ edge dislocation", "note": "Its record lists doubts.", "PBEsol": 0.5}]}]}